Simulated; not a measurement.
{"formula": "Ba2AgZn", "space_group": "P4/mmm", "property": "relaxed structure and formation energy", "method": {"name": "r²SCAN", "program": "dft", "known_error": "On alloys and other crystals with few anions or none in our tests, it missed measured formation enthalpies by 0.05 eV per atom and volumes by 1.5% on average. Its competing phases and elements may have used any of our builds. Put on one zero, their energies agreed within 0.13 meV per atom in nine of ten, but about one magnetic run in fifty ended in another state."}, "notes": ["A learned potential took the relaxation's first steps, and DFT finished it. No distortion of lower symmetry was looked for, except any that an order of spins or orbitals brings, so the crystal may be unstable against one.", "The hull is built from a list of measured and predicted phases of these elements, in the same method. Most of those were relaxed by a learned potential and then loosely by DFT, which in a few left the potential's cell as it was.", "In our tests the cohesive energies of 22 transition metals missed by 0.4 eV per atom on average, and a compound carries its elements' errors in proportion.", "The states at the Fermi level are averaged over about 0.1 eV.", "The formation energy is relative to bcc Ba, fcc Ag and hcp Zn."], "structure": {"cell": {"a": 5.782, "c": 4.064}, "sites": [["Ba", "2e", 0, 0.5, 0.5], ["Ag", "1a", 0, 0, 0], ["Zn", "1c", 0.5, 0.5, 0]], "relaxed_in": "r²SCAN", "before_relaxation": {"source": "a calculated one from the Alexandria database", "space_group": "P4/mmm", "cell": {"a": 5.844, "c": 4.082}, "sites": [["Ba", "2e", 0, 0.5, 0.5], ["Ag", "1a", 0, 0, 0], ["Zn", "1c", 0.5, 0.5, 0]]}}, "values": {"formation_energy_eV_per_atom": -0.186, "energy_above_hull_meV_per_atom": 43, "cohesive_energy_eV_per_atom": 2.29, "band_gap_eV": 0.0, "states_at_fermi_level_per_eV_per_atom": 0.96, "unenhanced_sommerfeld_coefficient_mJ_per_K2_per_mol_of_atoms": 2.25, "density_g_per_cm3": 5.47, "volume_Å3_per_atom": 33.96, "magnetic_order": "none", "dimensions_of_bonding": 3, "is_polar": false, "nearest_neighbours_Å": {"Ba–Ag": 3.53, "Ba–Zn": 3.53}, "neighbours": {"Ba": "4 Ag at 3.53 Å, 4 Zn at 3.53 Å and 6 Ba (2 at 4.06 and 4 at 4.09 Å)", "Ag": "8 Ba at 3.53 Å [cube]", "Zn": "8 Ba at 3.53 Å [cube]"}, "lowest_mixture_of_other_formulas": [{"formula": "BaAg", "space_group": "Pnma", "share_of_atoms": 0.5, "formation_energy_eV_per_atom": -0.267, "structure_is_from": "the Materials Project"}, {"formula": "Ba2Zn3", "space_group": "Immm", "share_of_atoms": 0.312, "formation_energy_eV_per_atom": -0.215, "structure_is_from": "Alexandria"}, {"formula": "Ba2Zn", "space_group": "I4/mmm", "share_of_atoms": 0.188, "formation_energy_eV_per_atom": -0.149, "structure_is_from": "the Materials Project"}], "energy_above_that_mixture_meV_per_atom": 43}, "notes_on_the_results": {"notes": ["Another structure of this formula, one from OQMD in space group Amm2, lies 22 meV per atom below the crystal. That structure has a formation energy of −0.208 eV per atom and 35.9 Å³ per atom, and is listed with 4 atoms in its primitive cell. On its own mesh of k-points, that structure's gap is zero in r²SCAN.", "No lower state came from starting with parallel or opposed spins. The first, coarse run had moments, which died in the relaxation."]}, "run_times": {"relaxation_and_ground_state": ["The learned potential PET-MAD, first guess at the structure, which DFT may not use (4 atoms): 13 s on 4 vCPUs (AMD EPYC).", "r²SCAN single point, 11 runs: from 8 s (4 atoms, 250 k-points, light settings) to 41 s (8 atoms, 160 k-points, spin-polarised, light settings) on 4 vCPUs (Intel Xeon), summing to 3.2 min.", "r²SCAN relaxation, 2 runs (4 atoms, 300 k-points, spin-polarised, 4 steps): 37 to 48 s each on 4 vCPUs (Intel Xeon).", "r²SCAN relaxation (4 atoms, 1,568 k-points, 5 steps): 16 s on 16 vCPUs (Intel Xeon).", "r²SCAN single point with band energies (4 atoms, 320 k-points, bands at 163 k-points): 18 s on 4 vCPUs (Intel Xeon).", "Together these used 25 vCPU-minutes."]}}